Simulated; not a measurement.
{"formula": "Ac2GeCl2", "space_group": "P-3m1", "property": "relaxed structure and formation energy", "method": {"name": "r²SCAN+rVV10", "program": "dft", "known_error": "On compounds with a large volume per atom in our tests, it missed measured formation enthalpies by 0.06 eV per atom and volumes by 1.7% on average."}, "notes": ["A learned potential took the relaxation's first steps, and DFT finished it. No distortion of lower symmetry was looked for, except any that an order of spins or orbitals brings, so the crystal may be unstable against one.", "The values with spin–orbit coupling rest on a further run, with no atom moved. All the others leave it out.", "The hull is built from a list of measured and predicted phases of these elements, in the same method. Most of those were relaxed by a learned potential and then loosely by DFT, which in a few left the potential's cell as it was.", "The formation energy is relative to fcc Ac, diamond Ge and Cl₂ molecules.", "Our list of phases has no other structure of this formula, so none was compared.", "Actinium has no stable isotope, so this crystal is radioactive."], "caution": "Some of these results are doubtful; see the notes after them.", "structure": {"cell": {"a": 4.711, "c": 8.174}, "sites": [["Ac", "2d", "1/3", "2/3", 0.2101], ["Ge", "1a", 0, 0, 0], ["Cl", "2d", "1/3", "2/3", 0.6165]], "relaxed_in": "r²SCAN+rVV10", "before_relaxation": {"source": "a calculated one from the Alexandria database", "space_group": "P-3m1", "cell": {"a": 4.674, "c": 8.61}, "sites": [["Ac", "2d", "1/3", "2/3", 0.2026], ["Ge", "1a", 0, 0, 0], ["Cl", "2d", "1/3", "2/3", 0.6267]]}}, "values": {"formation_energy_eV_per_atom": -2.017, "energy_above_hull_meV_per_atom": 0, "cohesive_energy_eV_per_atom": 4.89, "band_gap_eV": 0.84, "gap_is_direct": false, "least_direct_gap_eV": 0.88, "density_g_per_cm3": 6.32, "volume_Å3_per_atom": 31.42, "magnetic_order": "none", "formation_energy_with_spin_orbit_eV_per_atom": -2.01, "band_gap_with_spin_orbit_eV": 0.79, "least_direct_gap_with_spin_orbit_eV": 0.79, "dimensions_of_bonding": 3, "is_polar": false, "nearest_neighbours_Å": {"Ac–Cl": 3.07, "Ac–Ge": 3.22}, "neighbours": {"Ac": "4 Cl (3 at 3.07 and 1 at 3.32 Å) and 3 Ge at 3.22 Å [AcCl₄, all to one side, with angles of 62 and 100°]", "Ge": "6 Ac at 3.22 Å [octahedron, angles 86 to 94°]", "Cl": "4 Ac (3 at 3.07 and 1 at 3.32 Å)"}, "lowest_mixture_of_other_formulas": [{"formula": "Ac3Ge2Cl", "space_group": "Immm", "share_of_atoms": 0.6, "formation_energy_eV_per_atom": -1.35, "structure_is_from": "Alexandria"}, {"formula": "AcCl3", "space_group": "P6_3/m", "share_of_atoms": 0.4, "formation_energy_eV_per_atom": -2.962, "structure_is_from": "the Materials Project"}], "energy_above_that_mixture_meV_per_atom": -22}, "notes_on_the_results": {"notes": ["Through its 4 Cl, Ac shares edges with 3 Ac, and corners with 6 Ac (Ac–Cl–Ac 100°). That count leaves out Ge.", "No moments survive from a start with parallel spins.", "The band gap is indirect, from a point near k = (0.07, 0, 0.26) to M. The least direct gap lies at M. Here k is in the reciprocal axes of the conventional cell.", "At its size, the gap in r²SCAN+rVV10 is typically 20 to 40% too narrow, by our tests, and can be under half the real one."]}, "run_times": {"relaxation_and_ground_state": ["The learned potential PET-MAD, first guess at the structure, which DFT may not use (5 atoms): 14 s on 4 vCPUs (AMD EPYC).", "r²SCAN+rVV10 single point, 3 runs (5 atoms): from 10 s (81 k-points) to 39 s (75 k-points, spin-polarised) on 4 vCPUs (Intel Xeon), summing to 66 s.", "r²SCAN+rVV10 relaxation, 2 runs (5 atoms): 2.0 min (144 k-points, 6 steps) and 2.4 min (196 k-points, 11 steps) on 4 vCPUs (Intel Xeon).", "r²SCAN+rVV10 single point with band energies, 2 runs (5 atoms, 196 k-points): 20 s (bands at 21 k-points) and 34 s (bands at 118 k-points) on 4 vCPUs (Intel Xeon).", "r²SCAN+rVV10+SOC single point with band energies (5 atoms, 81 k-points, bands at 8 k-points): 2.1 min on 4 vCPUs (Intel Xeon).", "Together these used 35 vCPU-minutes."]}}